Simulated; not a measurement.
{"fragment": "Al(CH3)3", "formula": "AlC3H9", "face": "Mo(110)", "about": "Part of a network of reactions for the thermal atomic layer deposition of Mo on itself. The slab was cut from the crystal at rev-vdW-DF2's lattice (a = 3.149 Å), and is 6.7 Å thick, with its lowest 50% of atoms held. In rev-vdW-DF2's tests of this slab with Cl, CO and an adatom, a finer k-mesh than the energies' moved an energy of adsorption by up to 0.03 eV (1.5%), a wider cell (where the site was the same) by 0.02 eV (0.8%), and more held layers by 0.02 eV (0.9%), where the percentages are of those energies' mean size. ", "method": "Plane-wave PAW DFT. rev-vdW-DF2 made the structures and vibrations, from starts that learned potentials proposed, and r²SCAN+rVV10, optB88-vdW and RPBE are single points on those structures. optB88-vdW is close kin to rev-vdW-DF2, so their agreement shows little, and RPBE has no dispersion, so it binds large fragments too weakly. A star marks what is adsorbed. Each fragment is alone in its cell on a clean face, where a film that grows is crowded and rough. Energies are electronic, with no zero-point energy unless they say so. The slab is Mo64, with its lowest 32 atoms held, in a cell of 1.12 nm² by 25 Å, with a dipole correction. Its k-mesh is 2×2 shifted for structures and 3×3 for energies, which are extrapolated from a Gaussian smearing of 0.2 eV. Each energy had a search for lower electronic states. rev-vdW-DF2's also tested for a magnet, and the other methods have spin only where it found one. Free molecules and solids were relaxed in rev-vdW-DF2 too, in cells and meshes of their own, and each method has one cutoff for them and the slab. Atoms count as bonded within 1.22 times the sum of their covalent radii plus 0.1 Å, and hollows of different stacking aren't told apart. Wavenumbers are with the slab held still, so by the reduced mass the stretch of a bond to one of its atoms is too low, by up to about half where that atom is much the lighter.", "search": "The learned potential PET-MAD relaxed 112 starts, which were made by bringing the free molecule down onto the face, and as that could put its centre on the slab, 48 more that were docked. It then tried 64 changes to the lowest. Another learned potential relaxed 144 more starts. DFT relaxed 5 of the proposed structures.", "known_errors": ["Against 9 binding energies of H, O and small molecules on Ru, Rh and Ir, derived from measurements, the mean absolute error was 0.33 eV (29% of the mean size) in rev-vdW-DF2, 0.49 (43%) in r²SCAN+rVV10, 0.33 (29%) in optB88-vdW and 0.29 (25%) in RPBE. In rev-vdW-DF2, all of them were too strong. RPBE's error is mostly that of NH₃ and two alkanes, which it binds too weakly or not at all. In rev-vdW-DF2, 7 differences between them of over 0.2 eV (0.61 on average) were 25% off, and 100% had the right sign. So rev-vdW-DF2 missed our pass mark (0.2 eV and 25%, with differences under 50% off and 85% right in sign). Trends between faces are barely tested. No measured case had a halogen, a precursor or a large ligand, or was on Mo or a compound.", "In all 26 whole reactions that were checked against tabulated enthalpies (of metal halides, carbonyls and RuO₄), all four methods put the way from the gaseous precursor to the film too far uphill, by a mean 1.6 to 1.9 eV a molecule (47% to 57% of the mean size). Their spread doesn't show this error, and how it's shared among the steps is unknown.", "A random 75 early fragments were searched again, about three times as hard and from another seed. In rev-vdW-DF2 that found a state over 0.1 eV lower (3% of a mean formation energy) in 6 of them, by at most 0.8 eV. The larger ones among them had had about 50 to 65 starts on PET-MAD, where later ones have 112."], "adsorption_energy_eV": {"reaction": "Al(CH3)3(g) → Al(CH3)3*", "rev-vdW-DF2": -1.86, "r²SCAN+rVV10": -2.17, "optB88-vdW": -1.77, "RPBE": -0.57, "range": "1.60 eV, 100% of their mean size (0.40 eV without RPBE)", "signs": "agree"}, "formation_energy_eV": {"reaction": "Al(solid) + 3 CH4(g) → Al(CH3)3* + 1.5 H2(g)", "rev-vdW-DF2": 0.15, "r²SCAN+rVV10": 0.01, "optB88-vdW": 0.05, "RPBE": 1.54, "range": "1.53 eV, 350% of their mean size (0.14 eV without RPBE)", "signs": "too near zero to tell"}, "desorption": {"about": "Whole, by detailed balance with an ideal gas, assuming that every collision sticks with no barrier, on 15 sites a nm². It may react sooner. The adsorbate's atoms vibrate harmonically on a rigid slab, with imaginary modes and those under 50 cm⁻¹ raised to that, which understates the entropy of what is loosely bound.", "°C": [200, 300, 400], "rev-vdW-DF2_zero_point_change_on_adsorbing_eV": -0.02, "free_energy_of_adsorption_at_10_Pa_eV": {"rev-vdW-DF2": [-0.42, -0.11, 0.19], "r²SCAN+rVV10": [-0.73, -0.42, -0.12], "optB88-vdW": [-0.33, -0.03, 0.27]}, "log10_rate_constant_per_s": {"rev-vdW-DF2": [-0.5, 2.9, 5.3], "r²SCAN+rVV10": [-3.8, 0.2, 3.0], "optB88-vdW": [0.4, 3.7, 6.0], "range": [4.2, 3.5, 3.0]}, "unbound_at_this_structure_or_too_weakly_bound_for_a_rate_in": ["RPBE"]}, "in_rev-vdW-DF2": {"bonded": "Al to 3 Mo; C to 1 Mo (×3)", "bonds_to_the_slab_Å": {"Al1–Mo(s)": [2.69, 2.73, 2.73], "C2–Mo(s)": [2.63], "C6–Mo(s)": [2.58], "C10–Mo(s)": [2.63]}, "own_bonds_Å": {"Al1–C2": 2.01, "Al1–C6": 2.02, "Al1–C10": 2.01}, "bader_charge_e": "not given, as its basins were doubtful", "work_function_eV": {"clean": 4.84, "with_it": 4.19}, "d_band_centre_of_the_bonded_atoms_when_clean_eV": -0.21, "largest_move_of_a_slab_atom_Å": 0.11, "wavenumbers_cm-1": "97 103 115 169 184 193 195 198 241 247 259 265 478 507 514 561 578 603 645 650 657 1206 1208 1216 1289 1303 1306 1376 1377 1385 2543 2593 2598 2932 2933 2935 3002 3003 3004", "structure_Å": "Al1 0.00 0.00 2.20; C2 -0.23 -1.94 2.70; H3 0.69 -2.25 3.21; H4 -0.47 -2.80 2.01; H5 -1.07 -1.96 3.41; C6 -1.61 1.14 2.66; H7 -2.33 1.65 1.94; H8 -1.23 1.98 3.26; H9 -2.28 0.51 3.26; C10 1.75 0.86 2.70; H11 1.49 1.67 3.41; H12 2.35 0.10 3.21; H13 2.48 1.37 2.01; Mo(s) -1.37 0.97 0.10; Mo(s) -0.45 -1.67 0.09; Mo(s) 1.43 0.98 0.10"}, "doubts": ["Some of these results are doubtful; see the notes after them."], "notes_on_the_results": {"doubts": ["In DFT 3 of its 5 starts didn't stay whole, and the lowest of those became Al(CH3)* + 2 CH3*, so this minimum may be a high and short-lived one, whose energy is no guide to how strongly the face binds it."]}, "run_times": ["a search for a fragment's poses with the learned potential PET-MAD (77 atoms): 574 s on 16 vCPUs (AMD EPYC).", "relaxations with a learned potential, and not DFT (77 atoms): 32 s on one shared H100.", "rev-vdW-DF2 relaxation of a slab, 6 runs (64 to 77 atoms): 29 to 566 s each on 16 vCPUs (AMD EPYC, Intel Xeon).", "rev-vdW-DF2 single point on a slab, with a search for lower electronic states, 3 runs (64 to 77 atoms): 20 to 281 s each on 16 vCPUs (AMD EPYC).", "r²SCAN+rVV10 single point on a slab, with a search for lower electronic states, 2 runs (64 to 77 atoms): 166 to 418 s each on 16 vCPUs (AMD EPYC, Intel Xeon).", "optB88-vdW single point on a slab, with a search for lower electronic states, 2 runs (64 to 77 atoms): 41 to 53 s each on 16 vCPUs (AMD EPYC).", "RPBE single point on a slab, with a search for lower electronic states, 2 runs (64 to 77 atoms): 45 to 53 s each on 16 vCPUs (AMD EPYC).", "rev-vdW-DF2 force constants of an adsorbate by finite differences in the DFT code, 3 runs (77 atoms): 374 to 517 s each on 16 vCPUs (AMD EPYC, Intel Xeon)."]}